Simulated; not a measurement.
{"formula": "Cu6GaAl3", "space_group": "P2_1/m", "property": "electric field gradients and quadrupole couplings", "method": {"name": "r²SCAN", "program": "dft", "known_error": "In our tests on 74 crystals, 83 quadrupole couplings of various elements lay typically 10% from the measured ones, and within 25% four times in five, though small ones can be far off."}, "notes": ["The gradients are for atoms at rest. Vzz is the tensor's principal value of largest size. A coupling is the size of eQVzz/h, for the isotope's tabulated quadrupole moment Q (Stone, IAEA, INDC(NDS)-0833, 2021). A site's number counts its element's sites in the structure's order."], "caution": "Some of these results are doubtful; see the notes after them.", "values": {"sites": {"Cu1": {"Vzz_1e21_V_per_m2": -1.3, "asymmetry": 0.49, "Vzz_axis": "along a", "isotope": "63Cu", "quadrupole_coupling_size_MHz": 6.9, "highest_NQR_line_MHz": 3.59}, "Cu2": {"Vzz_1e21_V_per_m2": -1.12, "asymmetry": 0.46, "Vzz_axis": "at 23° to its shortest bond (to Al)", "isotope": "63Cu", "quadrupole_coupling_size_MHz": 5.97, "highest_NQR_line_MHz": 3.09}, "Cu3": {"Vzz_1e21_V_per_m2": -0.8, "asymmetry": 0.51, "Vzz_axis": "at 80° to its shortest bond (to Cu)", "isotope": "63Cu", "quadrupole_coupling_size_MHz": 4.26, "highest_NQR_line_MHz": 2.22}, "Cu4": {"Vzz_1e21_V_per_m2": 1.68, "asymmetry": 0.59, "Vzz_axis": "towards a neighbouring Al", "isotope": "63Cu", "quadrupole_coupling_size_MHz": 8.93, "highest_NQR_line_MHz": 4.72}, "Cu5": {"Vzz_1e21_V_per_m2": -0.99, "asymmetry": 0.66, "Vzz_axis": "along its bonds to Al and Cu", "isotope": "63Cu", "quadrupole_coupling_size_MHz": 5.28, "highest_NQR_line_MHz": 2.83}, "Cu6": {"Vzz_1e21_V_per_m2": 1.46, "asymmetry": 0.41, "Vzz_axis": "along c", "isotope": "63Cu", "quadrupole_coupling_size_MHz": 7.74, "highest_NQR_line_MHz": 3.98}, "Ga": {"Vzz_1e21_V_per_m2": 1.56, "asymmetry": 0.35, "isotope": "69Ga", "quadrupole_coupling_size_MHz": 6.43, "highest_NQR_line_MHz": 3.28}, "Al1": {"Vzz_1e21_V_per_m2": 0.17, "asymmetry": 0.96, "isotope": "27Al", "quadrupole_coupling_size_MHz": 0.591, "highest_NQR_line_MHz": 0.157}, "Al2": {"Vzz_1e21_V_per_m2": 0.54, "asymmetry": 0.14, "isotope": "27Al", "quadrupole_coupling_size_MHz": 1.92, "highest_NQR_line_MHz": 0.575}, "Al3": {"Vzz_1e21_V_per_m2": 0.48, "asymmetry": 0.1, "isotope": "27Al", "quadrupole_coupling_size_MHz": 1.69, "highest_NQR_line_MHz": 0.506}}}, "structure": {"cell": {"a": 7.008, "b": 4.202, "c": 9.337, "beta": 113.16}, "sites": [["Cu", "2e", 0.0699, 0.25, 0.3783], ["Cu", "2e", 0.2618, 0.25, 0.9715], ["Cu", "2e", 0.3642, 0.25, 0.272], ["Cu", "2e", 0.4612, 0.25, 0.5691], ["Cu", "2e", 0.6636, 0.25, 0.1701], ["Cu", "2e", 0.8626, 0.25, 0.7683], ["Ga", "2e", 0.5689, 0.25, 0.868], ["Al", "2e", 0.1578, 0.25, 0.6786], ["Al", "2e", 0.7476, 0.25, 0.4714], ["Al", "2e", 0.9728, 0.25, 0.0854]], "relaxed_in": "r²SCAN", "starting_structure": "a calculated one from the Alexandria database"}, "ground_state": {"method": "r²SCAN", "program": "dft", "energy_above_hull_meV_per_atom": 26, "magnetic_order": "none"}, "notes_on_the_results": {"notes": ["At Cu1, a coarser mesh of k-points changes the gradient by 12%.", "At Cu2, a coarser mesh of k-points changes the gradient by 6%.", "At Cu3, a coarser mesh of k-points changes the gradient by 9%.", "At Cu4, a coarser mesh of k-points changes the gradient by 6%.", "At Cu5, a coarser mesh of k-points changes the gradient by 12%.", "At Cu6, a coarser mesh of k-points changes the gradient by 8%.", "By Löwdin's projections, Cu1's d orbitals hold 9.72 electrons, and dxy + dx²−y² − (dxz + dyz)/2 − dz² is −0.03, with z along the axis of Vzz; Cu4's d orbitals hold 9.74 electrons, and dxy + dx²−y² − (dxz + dyz)/2 − dz² is +0.02, with z along the axis of Vzz; Cu6's d orbitals hold 9.73 electrons, and dxy + dx²−y² − (dxz + dyz)/2 − dz² is +0.02, with z along the axis of Vzz. These counts move charge from anions to cations, so they compare only between sites with like neighbours, and to about 0.03 electron. A positive imbalance makes Vzz more positive, but uneven p orbitals, which aren't counted, often outweigh it.", "At Ga, Al1, Al2 and Al3, a coarser mesh of k-points may change the gradient by up to a quarter, or by 0.04 × 10²¹ V/m² where it is small.", "Where the asymmetry is near 1, Vzz's sign and axis say little."]}, "run_times": {"this_property": ["r²SCAN single point with electric field gradients, 2 runs (20 atoms): 40 s (360 k-points) and 62 s (700 k-points) on 16 vCPUs (Intel Xeon).", "r²SCAN single point (20 atoms, 360 k-points): 49 s on 16 vCPUs (Intel Xeon).", "Together these used 40 vCPU-minutes."]}}